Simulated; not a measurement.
{"formula": "Ni2FeSi", "space_group": "P4/mmm", "property": "orbital make-up of the electronic states", "method": {"name": "r²SCAN, with Löwdin's projections of the states", "program": "our DFT code", "known_error": "In our tests on 61 crystals, our DFT code and VASP agreed within 0.05 eV on a centre and 1 point on a share nine times in ten, but another choice of orbitals often changes a share by 10 to 60% of itself, and typically moves a centre by 0.1 eV, or by 0.3 for an early metal's d and 0.7 for a metal's p."}, "notes": ["Our DFT code projects the states on free atoms' orbitals, made orthogonal by Löwdin's method, and our own script averages over energy, so counts and shares are approximate.", "A shell's centre is the mean energy of the middle 80% of its filled states, over all its element's atoms, and its marks are the means around their 10% and 90% points. Its count includes its share of the bonds, so a formally empty shell has one too.", "Energies are from the Fermi level, and states are counted down to −12 eV, or −17 for Si 3p. A shell may have gaps between its marks, so its centre is a mean and needn't be a level. Weight in a distant band can pull a mark far out, and the centre too.", "Densities of states are of both spins, and are converged to about 5%, except beside narrow peaks and in dips. Those at the Fermi level are averaged over about 0.1 eV, so beside a steep edge they take in its tail.", "The rest of the states lies in shells that aren't named, such as most elements' outer s, or in no orbital, as between the atoms. Most metals' empty p shells aren't projected on, so their neighbours' counts and shares take in part of that weight.", "The remaining notes are on the crystal's structure and ground state.", "r²SCAN puts the magnetic metals Cr, Fe and Co too low in energy beside many of their compounds, so one that has been made can seem unstable, most of all where that element is among its competing phases.", "r²SCAN can give a metal moments that are too large, or that the real one lacks, and can choose the wrong order."], "structure": {"cell": {"a": 3.504, "c": 3.529}, "sites": [["Ni", "2e", 0, 0.5, 0.5], ["Fe", "1a", 0, 0, 0], ["Si", "1c", 0.5, 0.5, 0]], "relaxed_in": "r²SCAN", "starting_structure": "a calculated one from the Alexandria database"}, "values": {"filled_shells": {"Ni 3d": {"electrons_per_atom": 8.9, "centre_eV": -2.33, "lower_mark_eV": -4.4, "upper_mark_eV": -0.9}, "Fe 3d": {"electrons_per_atom": 6.7, "centre_eV": -3.17, "lower_mark_eV": -5.3, "upper_mark_eV": -0.8}, "Si 3p": {"electrons_per_atom": 3.1, "centre_eV": -4.96, "lower_mark_eV": -7.5, "upper_mark_eV": -1.6}}, "states_at_the_fermi_level_per_eV_per_atom": 0.35, "mean_states_per_eV_per_atom_in_ranges_from_the_fermi_level": {"−1.5 to 0 eV": 1.19, "−0.3 to 0 eV": 0.53, "0 to 0.3 eV": 0.36, "0 to 1.5 eV": 0.65}, "shares_at_the_fermi_level_percent": {"Ni 3d": 58, "Fe 3d": 30, "Si 3p": 7, "the rest": 5}, "states_at_the_fermi_level_per_eV_per_atom_of_its_element": {"Ni 3d": 0.41, "Fe 3d": 0.42, "Si 3p": 0.096}}, "ground_state": {"method": "r²SCAN", "program": "our DFT code", "energy_above_hull_meV_per_atom": 84, "magnetic_order": "antiferromagnetic"}, "notes_on_the_results": {"notes": ["Within 1.5 eV of the Fermi level the density of states, per eV and atom and averaged over about 0.1 eV, is highest (2.69) at −1.45 eV. It stays above half of that from −1.98 to −1.02 eV, which reaches beyond those 1.5 eV. Within 1.5 eV of the Fermi level it is lowest (0.33) at +0.05 eV."]}, "run_times": {"this_property": ["Our DFT code, r²SCAN single point with density of states (8 atoms, 500 k-points, 3,610-point k-mesh for the density of states, spin-polarised): 15 s on 16 vCPUs (AMD EPYC)."]}}